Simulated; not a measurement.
{"formula": "La2AgSb", "space_group": "P4/mmm", "property": "plasma frequency and Fermi velocity", "method": {"name": "r²SCAN+rVV10", "program": "The DFT code and BoltzTraP2 26.3.1", "known_error": "In our tests on 28 metals, its plasma frequencies missed the measured ones by 13% in the median and were mostly too high, most of all in the magnets Fe and FeSn, at 1.7 and 2.6 times the measured."}, "notes": ["BoltzTraP2 interpolated the bands from 432 irreducible k-points. The sums over the Fermi surface are at 300 K, without spin–orbit coupling. The plasma frequency is Drude's, unscreened. All electrons are taken to have one mean free path λ, which isn't calculated. Correlations that make electrons heavier are left out.", "These are the figures of the magnetic order that is given, and can change much with that order."], "caution": "The crystal's structure or ground state is in some doubt; see the notes after the results.", "structure": {"cell": {"a": 5.294, "c": 4.111}, "sites": [["La", "2e", 0, 0.5, 0.5], ["Ag", "1a", 0, 0, 0], ["Sb", "1c", 0.5, 0.5, 0]], "relaxed_in": "r²SCAN+rVV10", "starting_structure": "a calculated one from the Alexandria database"}, "values": {"plasma_frequency_eV": 3.4, "rms_fermi_velocity_1e5_m_per_s": 4.45, "resistivity_times_mean_free_path_1e-16_ohm_m2": 20.4, "lowest_plasma_frequency_eV": 3.16, "highest_plasma_frequency_eV": 3.83, "resistivity_times_mean_free_path_along_best_axis_1e-16_ohm_m2": 15.7, "resistivity_times_mean_free_path_along_worst_axis_1e-16_ohm_m2": 24.0, "spin_polarisation_of_current_percent": -12}, "ground_state": {"method": "r²SCAN+rVV10", "program": "dft", "energy_above_hull_meV_per_atom": 111, "magnetic_order": "ferromagnetic", "kind_of_order_is_decided_in_this_method": false}, "notes_on_the_results": {"notes": ["The plasma frequency is 3.16 eV in the ab plane and 3.83 along c, with a root mean square of 3.40.", "The resistivity times λ is 24.0 × 10⁻¹⁶ Ω m² in the ab plane and 15.7 along c, with a harmonic mean of 20.4.", "The mean plasma frequency is 2.26 eV for the majority spin and 2.54 eV for the minority spin, which add in squares. In these sums the two spins have 0.33 and 0.32 states per eV and atom, with root-mean-square velocities of 4.15 and 4.73 × 10⁵ m/s. With one relaxation time, the current's spin polarisation is 12%, in favour of the minority spin.", "The remaining notes are on the crystal's structure and ground state.", "The magnetic order is undecided, since the lowest states are too close to rank with confidence. DFT often gives a metal weak moments that the real one lacks, so this one's may not be real."]}, "run_times": {"this_property": ["r²SCAN+rVV10 single point with band energies, 5 runs (4 atoms, 1,936 k-points, spin-polarised): from 18 s to 30 s (both of those: bands at 320 k-points) on 16 vCPUs, summing to 2.0 min.", "BoltzTraP2, band interpolation and Boltzmann transport, 3 runs (4 atoms, 5 bands): from 4 s (80 irreducible k-points) to 6 s (432 irreducible k-points) on 4 vCPUs (AMD EPYC), summing to 14 s.", "Together these used 33 vCPU-minutes."]}}